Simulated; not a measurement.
{"material": "amorphous Si₆₉Ta₂₁Al₁₀ oxynitride with 20% N", "family": "silicate, aluminate and oxynitride glasses", "design": {"Al": 10, "Mg": 0, "Sr": 0, "La": 0, "Y": 0, "Sc": 0, "Ta": 21, "Ti": 0, "nitrogen": 20}, "nominal_atomic_percent": {"Si": 24.06, "Ta": 7.32, "Al": 3.49, "O": 52.11, "N": 13.03}, "method": "A learned potential (a NEP fitted to r²SCAN) cooled 16 melts of about 401 atoms from 3929 K at 7 K/ps in LAMMPS. Anions were kept from pairing in the melts, and any percentage of N in the name is of the anions. The densities and neighbours are the potential's, at 300 K, over the 16 that stayed amorphous. The mean coordination counts the anions around a cation, which lie within 2.4 Å of Al, 2.1 Å of Si and 2.6 Å of Ta, or 0.1 Å more for nitrogen. The neighbours are counted in the same way. The rest are means over small cells, which the potential quenched faster. r²SCAN in the DFT code relaxed the atoms without spin, in a cell whose volume the potential had set, and HSE06 was run on the result. A gap lies between a cell's highest filled and lowest empty levels at Γ, so tail and defect states count. The formation energy is from the elements' crystals and O₂ and N₂ molecules, with no correction. The quench is many orders of magnitude faster than any real melt's, and the glass has no hydrogen or pores, so a deposited film may be denser or lighter. This composition may crystallise, unmix or lose nitrogen when it is really melted.", "check_against_measurements": {"summary": "This method's density was compared with 56 measurements on bulk silicate, aluminate and oxynitride glasses, of which 23 were new after the potential's last refit. It was 4% low on average and 11% low at worst, in the only glass with Ta, and a change between two glasses was off by 3.7% (root mean square). Only one glass had Ti, and every one with nitrogen also had Mg, Sr, Sc, Y or La. The number density is the same quantity over the known mean mass, so it has the same errors. No deposited film was compared, and nor was any gap, formation energy or coordination number.", "properties": {"density": {"bar": "met", "least_change_taken_as_resolved": "8%"}, "number density": {"bar": "met", "least_change_taken_as_resolved": "8%"}}}, "density_g_per_cm3": {"mean": 3.58, "standard_error": 0.011}, "atoms_per_nm3": {"mean": 69.327, "standard_error": 0.198}, "mean_coordination": {"mean": 4.2, "standard_error": 0.006}, "formation_energy_ev_per_atom": {"mean": -2.47, "standard_error": 0.003}, "r2scan_gap_ev": {"mean": 2.869, "standard_error": 0.173}, "hse06_gap_ev": {"mean": 3.824, "standard_error": 0.172}, "each_glass_density_g_per_cm3": [3.564, 3.629, 3.561, 3.569, 3.571, 3.482, 3.69, 3.566, 3.577, 3.644, 3.578, 3.595, 3.549, 3.582, 3.544, 3.582], "neighbours": {"Al": {"O": {"number": 3.201, "distance_angstrom": 1.781}, "N": {"number": 0.839, "distance_angstrom": 1.881}}, "Si": {"O": {"number": 3.017, "distance_angstrom": 1.632}, "N": {"number": 0.984, "distance_angstrom": 1.728}}, "Ta": {"O": {"number": 3.407, "distance_angstrom": 1.967}, "N": {"number": 1.522, "distance_angstrom": 2.008}}}, "small_cells": {"asked": 6, "relaxed": 6, "with_hse06": 6, "whose_relaxation_ended_early": 0, "with_crystalline_order": 0}, "run_times": ["a learned potential's quench at 7 K/ps in LAMMPS, 4 melts to a run, 4 runs (396 to 402 atoms): 3,632 to 4,669 s each on 4 vCPUs (AMD EPYC).", "a learned potential's quench of 6 small cells in LAMMPS (83 atoms): 229 s on 4 vCPUs (AMD EPYC).", "r²SCAN relaxation, 6 runs (78 to 83 atoms): 28 to 48 s each on 16 vCPUs (AMD EPYC).", "r²SCAN single point, 6 runs (78 to 83 atoms): 5 to 16 s each on 16 vCPUs (AMD EPYC, Intel Xeon).", "HSE06 single point, 6 runs (78 to 83 atoms): 12 to 32 s each on 16 vCPUs (AMD EPYC, Intel Xeon)."]}